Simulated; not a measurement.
{"material": "Ag(001) on CdF₂(111) (fluorite structure)", "family": "metal films on oxides and halides", "design": {"metal": "Ag(001)", "substrate": "CdF2(111)"}, "interface": "Ag(001) on CdF₂(111) (fluorite structure)", "metal_structure": "fcc", "model": "A clean film on a clean face, at 0 K. It is strained to a common cell with at least six of its atoms to a layer, and never to a smaller one or a multiple of that, even where the two lattices match, so it usually meets the face at many different sites. The work of adhesion is the work to part them, or twice the metal's surface energy if that is less. The contact angle follows from it by the Young–Dupré equation.", "method": "r²SCAN+rVV10 with PAW at 450 eV, in the DFT code. The learned potential PET-MAD searched for the face's reconstruction and the film's placing, and DFT relaxed the lowest that it found, with the ceramic's lower half held and the film's outer layers rigid. There is no dipole correction. Each material's crystal and surface energy, and an insulator's band edges, were calculated once beforehand, and aren't among this design's timed runs.", "check_against_measurements": {"summary": "The work of adhesion was compared with published wetting, mostly read at second hand (Harding 1970, Ogino 1973, Li 1992, Gladkikh 2015, and others). Nearly all is of liquid drops, whose works were divided by 0.78, the median ratio of the liquids' measured tensions to the calculated surface energies. On 46 pairs, changes were 0.73 J/m² off, against 0.84 for predicting none, but changes of substrate alone were no better than predicting none, and Fe, Co and Ni on silica came out about 1 J/m² too low. So the least change is supported only for a change of metal. A single contact angle, fitted to all pairs, does better, at 0.60. Pairs that reacted in the laboratory were left out, though some are allowed here, such as Ti on MgO. The angle was not scored, and the height and the barrier are unchecked. Three pairs that were found later, on Y₂O₃ and BaTiO₃, were missed by 0.4 to 0.6 J/m², and leave those figures nearly as they are. Only 16 of the listed crystals were compared, so the rest are unchecked, as are films of Sb, Bi and compounds.", "properties": {"work of adhesion": {"bar": "missed, with an error in a change of 0.73 J/m² where at most 0.45 was allowed, and 73% of signs right where 80% were needed", "least_change_taken_as_resolved": "0.8 J/m²"}}, "failed": {"a work of adhesion's change between two substrates": "an error in a change of 0.68 J/m², against a bar of 0.45 and 0.60 for predicting no change"}}, "warnings": ["A barrier below about 1 eV may be no barrier at all, since r²SCAN's Fermi level stops near its own conduction edge, which lies up to 0.8 eV below HSE06's."], "work_of_adhesion_J_per_m2": 0.74, "work_to_part_J_per_m2": 0.74, "work_to_part_before_sides_relax_J_per_m2": 0.74, "work_to_part_by_PET_MAD_J_per_m2": 0.57, "contact_angle_degrees": 116, "metal_surface_energy_J_per_m2": 1.29, "ceramic_surface_energy_mean_of_both_faces_J_per_m2": 0.61, "first_layer_above_highest_ceramic_atom_angstrom": 2.24, "first_layer_to_nearest_ceramic_atom": {"Ag–F": {"least_angstrom": 2.4, "mean_angstrom": 2.65}, "Ag–Cd": {"least_angstrom": 3.11, "mean_angstrom": 3.39}}, "in_the_top_angstrom_of_a_cell_of_the_bare_face": "1 F and 1 Cd", "area_angstrom2": 99.7, "film_principal_strains": [0.0479, -0.0454], "angle_as_laid_between_film_shortest_in_plane_bond_and_face_shortest_repeat_degrees": 5.2, "k_mesh": [4, 2, 1], "electron_barrier_with_HSE06_edges_eV": 0.41, "ceramic_HSE06_gap_on_its_mesh_eV": 5.28, "barrier_range_over_the_middle_atoms_eV": 0.11, "barrier_definition": "The bulk's HSE06 conduction edge, lined up on the electrostatic potential at the slab's middle atoms, less the slab's r²SCAN+rVV10 Fermi level. The range is the span of those atoms' line-ups. That span is between single sites of a thin, relaxed slab, and isn't the mean's error. In 173 test designs the innermost atoms alone moved the mean by at most about 0.25 eV.", "bulk_HSE06_and_r2SCAN_edges_seconds_on_16_CPUs": 9, "crystals": ["CdF₂ is indexed in Fm-3m, with a = 5.364 Å, as DFT relaxed it. It started from the Crystallography Open Database's entry 9009006, which PET-MAD relaxed first."], "structure_relaxed_by_PET_MAD": {"cell_angstrom": [[5.69, 3.285, 0.0], [-7.586, 13.14, 0.0], [0.0, 0.0, 27.4]], "elements": ["F", "F", "F", "F", "F", "F", "F", "F", "Cd", "Cd", "Cd", "Cd", "Cd", "Cd", "Cd", "Cd", "F", "F", "F", "F", "F", "F", "F", "F", "F", "F", "F", "F", "F", "F", "F", "F", "Cd", "Cd", "Cd", "Cd", "Cd", "Cd", "Cd", "Cd", "F", "F", "F", "F", "F", "F", "F", "F", "F", "F", "F", "F", "F", "F", "F", "F", "Cd", "Cd", "Cd", "Cd", "Cd", "Cd", "Cd", "Cd", "F", "F", "F", "F", "F", "F", "F", "F", "Ag", "Ag", "Ag", "Ag", "Ag", "Ag", "Ag", "Ag", "Ag", "Ag", "Ag", "Ag", "Ag", "Ag", "Ag", "Ag", "Ag", "Ag", "Ag", "Ag", "Ag", "Ag", "Ag", "Ag", "Ag", "Ag", "Ag", "Ag", "Ag", "Ag", "Ag", "Ag", "Ag", "Ag", "Ag", "Ag", "Ag", "Ag", "Ag", "Ag", "Ag", "Ag", "Ag", "Ag", "Ag", "Ag", "Ag", "Ag"], "positions_angstrom": [[-1.899, 12.043, 5.5], [-5.692, 12.043, 5.5], [-0.002, 8.758, 5.5], [-3.796, 8.758, 5.5], [1.894, 5.473, 5.5], [-1.899, 5.473, 5.5], [-3.796, 15.328, 5.5], [-0.002, 2.188, 5.5], [-3.796, 10.948, 6.283], [-1.899, 14.232, 6.283], [-1.899, 7.662, 6.283], [-0.002, 10.948, 6.283], [-0.002, 4.377, 6.283], [1.894, 7.662, 6.283], [-5.692, 14.232, 6.283], [3.791, 4.377, 6.283], [-0.002, 13.138, 7.06], [-3.795, 13.138, 7.06], [1.894, 9.853, 7.06], [-1.899, 9.853, 7.06], [3.791, 6.568, 7.06], [-0.002, 6.568, 7.06], [-1.899, 16.423, 7.06], [1.894, 3.282, 7.06], [-3.794, 10.949, 8.609], [-1.897, 14.234, 8.609], [-1.897, 7.664, 8.609], [-0.001, 10.949, 8.609], [-0.001, 4.379, 8.609], [1.896, 7.664, 8.609], [-5.691, 14.234, 8.609], [3.792, 4.379, 8.609], [-5.69, 9.855, 9.387], [-3.793, 13.14, 9.387], [-3.793, 6.57, 9.387], [-1.897, 9.855, 9.387], [-1.897, 3.285, 9.387], [-0.0, 6.57, 9.387], [0.0, 0.0, 9.387], [1.897, 3.285, 9.387], [-1.9, 12.049, 10.231], [-5.694, 12.059, 10.242], [0.004, 8.751, 10.234], [-3.794, 8.755, 10.226], [1.894, 5.476, 10.248], [-1.894, 5.464, 10.243], [-3.791, 15.336, 10.248], [0.001, 2.191, 10.252], [0.002, 13.156, 11.796], [-3.788, 13.144, 11.825], [1.909, 9.847, 11.813], [-1.894, 9.856, 11.794], [3.779, 6.559, 11.847], [-0.014, 6.556, 11.836], [-1.894, 16.428, 11.851], [1.904, 3.296, 11.842], [-1.89, 12.052, 12.495], [-5.681, 12.048, 12.516], [-0.004, 8.76, 12.497], [-3.79, 8.765, 12.485], [1.88, 5.48, 12.528], [-1.914, 5.469, 12.52], [-3.781, 15.33, 12.523], [0.004, 2.193, 12.524], [-3.782, 10.94, 13.41], [-1.875, 14.214, 13.478], [-1.912, 7.689, 13.442], [0.003, 10.957, 13.354], [-0.02, 4.361, 13.468], [1.852, 7.682, 13.477], [-5.663, 14.248, 13.464], [3.805, 4.377, 13.498], [-0.005, 11.061, 15.76], [-1.731, 8.604, 15.734], [2.211, 9.406, 15.724], [-2.229, 12.699, 15.744], [1.717, 13.51, 15.751], [-2.694, 16.796, 15.724], [-4.445, 14.33, 15.728], [-0.501, 15.146, 15.745], [-4.896, 18.447, 15.741], [-6.641, 15.983, 15.744], [-7.102, 20.087, 15.717], [-3.159, 20.911, 15.726], [1.976, 11.462, 17.768], [0.233, 8.996, 17.772], [-1.498, 6.537, 17.757], [-0.244, 13.101, 17.785], [-1.983, 10.636, 17.768], [-0.729, 17.202, 17.766], [-2.472, 14.745, 17.768], [-4.199, 12.284, 17.773], [-2.925, 18.856, 17.781], [-4.671, 16.387, 17.777], [-5.129, 20.503, 17.76], [-6.871, 18.044, 17.769], [-0.004, 11.05, 19.863], [-1.742, 8.586, 19.863], [2.209, 9.407, 19.863], [-2.216, 12.692, 19.863], [1.735, 13.513, 19.863], [-2.691, 16.798, 19.863], [-4.429, 14.335, 19.863], [-0.478, 15.156, 19.863], [-4.903, 18.441, 19.863], [-6.642, 15.977, 19.863], [-7.116, 20.083, 19.863], [-3.165, 20.905, 19.863], [1.972, 11.46, 21.9], [0.233, 8.996, 21.9], [-1.505, 6.533, 21.9], [-0.241, 13.103, 21.9], [-1.979, 10.639, 21.9], [-0.715, 17.209, 21.9], [-2.453, 14.745, 21.9], [-4.192, 12.281, 21.9], [-2.928, 18.852, 21.9], [-4.666, 16.388, 21.9], [-5.14, 20.494, 21.9], [-6.879, 18.03, 21.9]]}, "structure_relaxed_by_DFT": {"cell_angstrom": [[5.69, 3.285, 0.0], [-7.586, 13.14, 0.0], [0.0, 0.0, 27.4]], "elements": ["F", "F", "F", "F", "F", "F", "F", "F", "Cd", "Cd", "Cd", "Cd", "Cd", "Cd", "Cd", "Cd", "F", "F", "F", "F", "F", "F", "F", "F", "F", "F", "F", "F", "F", "F", "F", "F", "Cd", "Cd", "Cd", "Cd", "Cd", "Cd", "Cd", "Cd", "F", "F", "F", "F", "F", "F", "F", "F", "F", "F", "F", "F", "F", "F", "F", "F", "Cd", "Cd", "Cd", "Cd", "Cd", "Cd", "Cd", "Cd", "F", "F", "F", "F", "F", "F", "F", "F", "Ag", "Ag", "Ag", "Ag", "Ag", "Ag", "Ag", "Ag", "Ag", "Ag", "Ag", "Ag", "Ag", "Ag", "Ag", "Ag", "Ag", "Ag", "Ag", "Ag", "Ag", "Ag", "Ag", "Ag", "Ag", "Ag", "Ag", "Ag", "Ag", "Ag", "Ag", "Ag", "Ag", "Ag", "Ag", "Ag", "Ag", "Ag", "Ag", "Ag", "Ag", "Ag", "Ag", "Ag", "Ag", "Ag", "Ag", "Ag"], "positions_angstrom": [[-1.899, 12.043, 5.5], [-5.692, 12.043, 5.5], [-0.002, 8.758, 5.5], [-3.796, 8.758, 5.5], [1.894, 5.473, 5.5], [-1.899, 5.473, 5.5], [-3.796, 15.328, 5.5], [-0.002, 2.188, 5.5], [-3.796, 10.948, 6.283], [-1.899, 14.232, 6.283], [-1.899, 7.662, 6.283], [-0.002, 10.948, 6.283], [-0.002, 4.377, 6.283], [1.894, 7.662, 6.283], [-5.692, 14.232, 6.283], [3.791, 4.377, 6.283], [-0.002, 13.138, 7.06], [-3.795, 13.138, 7.06], [1.894, 9.853, 7.06], [-1.899, 9.853, 7.06], [3.791, 6.568, 7.06], [-0.002, 6.568, 7.06], [-1.899, 16.423, 7.06], [1.894, 3.282, 7.06], [-3.794, 10.949, 8.609], [-1.897, 14.234, 8.609], [-1.897, 7.664, 8.609], [-0.001, 10.949, 8.609], [-0.001, 4.379, 8.609], [1.896, 7.664, 8.609], [-5.691, 14.234, 8.609], [3.792, 4.379, 8.609], [-5.69, 9.855, 9.387], [-3.793, 13.14, 9.387], [-3.793, 6.57, 9.387], [-1.897, 9.855, 9.387], [-1.897, 3.285, 9.387], [0.0, 6.57, 9.387], [0.0, 0.0, 9.387], [1.897, 3.285, 9.387], [-1.899, 12.046, 10.169], [-5.691, 12.051, 10.175], [0.0, 8.754, 10.163], [-3.796, 8.759, 10.158], [1.893, 5.479, 10.179], [-1.893, 5.468, 10.176], [-3.788, 15.332, 10.173], [-0.004, 2.189, 10.178], [-0.003, 13.149, 11.708], [-3.794, 13.145, 11.719], [1.906, 9.847, 11.701], [-1.896, 9.852, 11.701], [3.775, 6.568, 11.737], [-0.014, 6.56, 11.726], [-1.893, 16.424, 11.736], [1.905, 3.292, 11.717], [-1.898, 12.053, 12.494], [-5.689, 12.05, 12.516], [-0.004, 8.751, 12.481], [-3.793, 8.758, 12.471], [1.885, 5.476, 12.529], [-1.911, 5.468, 12.525], [-3.785, 15.33, 12.511], [0.005, 2.19, 12.508], [-3.782, 10.939, 13.264], [-1.891, 14.222, 13.332], [-1.917, 7.679, 13.291], [0.013, 10.938, 13.222], [-0.0, 4.362, 13.314], [1.849, 7.692, 13.336], [-5.68, 14.25, 13.314], [3.809, 4.376, 13.32], [-0.005, 11.057, 15.621], [-1.727, 8.606, 15.591], [2.214, 9.411, 15.562], [-2.224, 12.689, 15.583], [1.72, 13.498, 15.601], [-2.681, 16.798, 15.573], [-4.426, 14.337, 15.576], [-0.481, 15.153, 15.582], [-4.911, 18.438, 15.576], [-6.644, 15.978, 15.574], [-7.115, 20.075, 15.557], [-3.174, 20.904, 15.568], [1.975, 11.459, 17.585], [0.237, 8.99, 17.58], [-1.501, 6.531, 17.572], [-0.245, 13.106, 17.594], [-1.983, 10.637, 17.588], [-0.722, 17.21, 17.58], [-2.465, 14.749, 17.58], [-4.197, 12.286, 17.584], [-2.927, 18.853, 17.582], [-4.669, 16.389, 17.583], [-5.135, 20.495, 17.573], [-6.876, 18.034, 17.579], [-0.005, 11.05, 19.624], [-1.744, 8.587, 19.624], [2.208, 9.408, 19.624], [-2.218, 12.693, 19.624], [1.734, 13.514, 19.624], [-2.692, 16.799, 19.624], [-4.43, 14.336, 19.624], [-0.479, 15.157, 19.624], [-4.905, 18.442, 19.624], [-6.643, 15.978, 19.624], [-7.117, 20.084, 19.624], [-3.166, 20.906, 19.624], [1.971, 11.461, 21.662], [0.232, 8.997, 21.662], [-1.506, 6.534, 21.662], [-0.242, 13.104, 21.662], [-1.981, 10.64, 21.662], [-0.716, 17.21, 21.662], [-2.455, 14.746, 21.662], [-4.193, 12.282, 21.662], [-2.929, 18.852, 21.662], [-4.668, 16.389, 21.662], [-5.142, 20.495, 21.662], [-6.88, 18.031, 21.662]]}, "run_times": ["search of a film's placings with PET-MAD (120 atoms): 42 s on 16 vCPUs (AMD EPYC).", "r²SCAN+rVV10 relaxation of a slab, 5 runs (48 to 120 atoms): 39 to 295 s each on 16 vCPUs (AMD EPYC, Intel Xeon).", "r²SCAN+rVV10 levels of a slab (120 atoms): 113 s on 16 vCPUs (AMD EPYC)."]}